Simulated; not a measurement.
{"formula": "BiRuO4", "space_group": "Pc", "property": "infrared spectrum", "method": {"name": "r²SCAN, from the harmonic vibrations at Γ and the Born charges, with those charges from Berry phases, and with the electronic permittivity in PBEsol+U (U = 3.5 eV on Ru)", "program": "dft", "known_error": "In our tests of r²SCAN on 200 measured infrared and Raman lines of 41 crystals, half of the frequencies were within 1.6% and nine in ten within 7%, soft ones worst, but no intensity was compared with a measurement; none of those tests was on a magnet."}, "notes": ["By symmetry, the optical modes are 16A′ + 17A″, seen in both Raman and infrared spectra.", "Only a few kinds of bond are examined in naming a mode's motion, so it may also stretch others.", "The lines are at their harmonic, transverse frequencies. Stability away from Γ wasn't calculated. Intensities are areas, averaged over directions and for a mole of the formula as it's written. A relative one has the largest as 100. Brackets give the direction of the field that is absorbed. Only the main shares of the kinetic energy are given.", "r²SCAN can greatly overstate the polar distortion of a salt of Pb or Bi, and the frequencies and the static permittivity may then be well off.", "The values leave out spin–orbit coupling.", "The remaining notes are on the crystal's structure and ground state.", "The magnetic orders were compared without spin–orbit coupling, which is strong on Ru, and can change which is lowest.", "r²SCAN can choose the wrong magnetic order, or give one to a crystal that really has none."], "caution": "Some of these results are doubtful; see the notes after them.", "values": {"infrared_active_lines": 33, "strongest_line_cm-1": 479, "its_intensity_km_per_mol": 2282, "total_intensity_km_per_mol": 12765, "highest_polar_longitudinal_frequency_cm-1": 709, "lines": [{"frequency_cm-1": 65, "symmetry": "A″ (∥ b)", "relative_intensity": 0, "raman_active": true, "kinetic_energy": "Bi 93%"}, {"frequency_cm-1": 79, "symmetry": "A′ (⊥ b)", "relative_intensity": 7, "raman_active": true, "kinetic_energy": "Bi 44%, Ru 38%, O 19%"}, {"frequency_cm-1": 98, "symmetry": "A′ (⊥ b)", "relative_intensity": 1, "raman_active": true, "kinetic_energy": "Bi 51%, O 33%, Ru 16%"}, {"frequency_cm-1": 105, "symmetry": "A″ (∥ b)", "relative_intensity": 0, "raman_active": true, "kinetic_energy": "Bi 78%, Ru 17%"}, {"frequency_cm-1": 118, "symmetry": "A′ (⊥ b)", "relative_intensity": 12, "raman_active": true, "kinetic_energy": "Bi 62%, O 34%"}, {"frequency_cm-1": 119, "symmetry": "A″ (∥ b)", "relative_intensity": 5, "raman_active": true, "kinetic_energy": "Bi 62%, Ru 28%"}, {"frequency_cm-1": 167, "symmetry": "A′ (⊥ b)", "relative_intensity": 15, "raman_active": true, "kinetic_energy": "O 72%, Bi 17%"}, {"frequency_cm-1": 182, "symmetry": "A″ (∥ b)", "relative_intensity": 7, "raman_active": true, "kinetic_energy": "O 56%, Ru 43%"}, {"frequency_cm-1": 202, "symmetry": "A′ (⊥ b)", "relative_intensity": 2, "raman_active": true, "kinetic_energy": "O 89%"}, {"frequency_cm-1": 215, "symmetry": "A′ (⊥ b)", "relative_intensity": 33, "raman_active": true, "kinetic_energy": "O 82%"}, {"frequency_cm-1": 227, "symmetry": "A″ (∥ b)", "relative_intensity": 17, "raman_active": true, "kinetic_energy": "O 66%, Ru 32%"}, {"frequency_cm-1": 235, "symmetry": "A″ (∥ b)", "relative_intensity": 3, "raman_active": true, "kinetic_energy": "O 92%"}, {"frequency_cm-1": 284, "symmetry": "A″ (∥ b)", "relative_intensity": 8, "raman_active": true, "kinetic_energy": "Ru 52%, O 46%"}, {"frequency_cm-1": 290, "symmetry": "A′ (⊥ b)", "relative_intensity": 37, "raman_active": true, "kinetic_energy": "Ru 56%, O 41%"}, {"frequency_cm-1": 301, "symmetry": "A″ (∥ b)", "relative_intensity": 32, "raman_active": true, "kinetic_energy": "O 90%"}, {"frequency_cm-1": 316, "symmetry": "A′ (⊥ b)", "relative_intensity": 55, "raman_active": true, "kinetic_energy": "O 68%, Ru 31%"}, {"frequency_cm-1": 330, "symmetry": "A″ (∥ b)", "relative_intensity": 8, "raman_active": true, "kinetic_energy": "O 84%, Ru 16%"}, {"frequency_cm-1": 349, "symmetry": "A′ (⊥ b)", "relative_intensity": 2, "raman_active": true, "kinetic_energy": "O 98%"}, {"frequency_cm-1": 360, "symmetry": "A′ (⊥ b)", "relative_intensity": 12, "raman_active": true, "kinetic_energy": "O 80%, Ru 19%"}, {"frequency_cm-1": 372, "symmetry": "A″ (∥ b)", "relative_intensity": 13, "raman_active": true, "kinetic_energy": "O 80%, Ru 20%"}, {"frequency_cm-1": 380, "symmetry": "A″ (∥ b)", "relative_intensity": 5, "raman_active": true, "kinetic_energy": "O 83%"}, {"frequency_cm-1": 403, "symmetry": "A′ (⊥ b)", "relative_intensity": 11, "raman_active": true, "kinetic_energy": "O 90%"}, {"frequency_cm-1": 411, "symmetry": "A″ (∥ b)", "relative_intensity": 2, "raman_active": true, "kinetic_energy": "O 98%"}, {"frequency_cm-1": 431, "symmetry": "A′ (⊥ b)", "relative_intensity": 12, "raman_active": true, "kinetic_energy": "O 96%", "motion": "stretches Ru–O"}, {"frequency_cm-1": 447, "symmetry": "A″ (∥ b)", "relative_intensity": 22, "raman_active": true, "kinetic_energy": "O 82%, Ru 17%", "motion": "stretches Ru–O"}, {"frequency_cm-1": 479, "symmetry": "A′ (⊥ b)", "relative_intensity": 100, "raman_active": true, "kinetic_energy": "O 70%, Ru 29%", "motion": "stretches Ru–O"}, {"frequency_cm-1": 481, "symmetry": "A″ (∥ b)", "relative_intensity": 25, "raman_active": true, "kinetic_energy": "O 95%", "motion": "stretches Ru–O"}, {"frequency_cm-1": 506, "symmetry": "A′ (⊥ b)", "relative_intensity": 42, "raman_active": true, "kinetic_energy": "O 97%", "motion": "stretches Ru–O"}, {"frequency_cm-1": 541, "symmetry": "A″ (∥ b)", "relative_intensity": 0, "raman_active": true, "kinetic_energy": "O 98%", "motion": "stretches Ru–O"}, {"frequency_cm-1": 615, "symmetry": "A″ (∥ b)", "relative_intensity": 21, "raman_active": true, "kinetic_energy": "O 97%", "motion": "stretches Ru–O"}, {"frequency_cm-1": 615, "symmetry": "A′ (⊥ b)", "relative_intensity": 35, "raman_active": true, "kinetic_energy": "O 99%", "motion": "stretches Ru–O"}, {"frequency_cm-1": 663, "symmetry": "A′ (⊥ b)", "relative_intensity": 13, "raman_active": true, "kinetic_energy": "O 98%", "motion": "stretches Ru–O"}, {"frequency_cm-1": 708, "symmetry": "A″ (∥ b)", "relative_intensity": 0, "raman_active": true, "kinetic_energy": "O 100%", "motion": "stretches Ru–O"}]}, "structure": {"cell": {"a": 5.62, "b": 5.041, "c": 5.48, "beta": 102.64}, "sites": [["Bi", "2a", 0, 0.2203, 0], ["Ru", "2a", 0.4459, 0.2597, 0.5354], ["O", "2a", 0.1081, 0.3727, 0.4154], ["O", "2a", 0.3057, 0.0336, 0.7803], ["O", "2a", 0.5471, 0.4771, 0.2892], ["O", "2a", 0.7439, 0.083, 0.6356]], "relaxed_in": "r²SCAN", "starting_structure": "a calculated one from the Alexandria database"}, "ground_state": {"method": "r²SCAN", "program": "dft", "energy_above_hull_meV_per_atom": 67, "magnetic_order": "antiferromagnetic"}, "notes_on_the_results": {"notes": ["HSE06 gave no electronic permittivity. The response to a field didn't converge with the k-points of our usual mesh, and no finer one was run. So PBEsol stood in for HSE06, with a U of 3.5 eV on Ru. In our tests PBEsol+U's value was 8 to 34% above HSE06's in seven magnets, and 81% in one with a narrow gap, so it doesn't compare well with another crystal's in HSE06.", "The Born charges, as means over directions and each element's atoms, are 5.43 for Bi, 7.20 for Ru and −3.16 for O. A line's dipole needn't follow from the mean Born charges, since their principal values run from 3.39 to 7.22 for Bi and from −6.74 to −0.80 for O.", "The remaining notes are on the crystal's structure and ground state.", "The crystal's relaxation began in space group P2_1/c with 12 atoms in the primitive cell, and didn't keep that symmetry.", "The crystal lies 67 meV per atom above another structure of this formula, one from Alexandria in space group P2_1/c.", "The pattern of the opposed spins is in doubt, since the order that was lowest in rougher runs seems to lack a change of structure by which the ground state gained.", "Without a U, the gap in r²SCAN of a compound with moments on an open d shell can be several times too narrow."]}, "run_times": {"this_property": ["r²SCAN finite-difference Γ-point phonons with their ground state (24 atoms, 144 k-points, spin-polarised): 55 min on 16 vCPUs (Intel Xeon).", "r²SCAN single point with Berry-phase polarisation, 37 runs (24 atoms, 175 k-points, spin-polarised): 59 s to 2.8 min each on 16 vCPUs (Intel Xeon), summing to 57 min.", "HSE06 single point (24 atoms, 30 k-points, spin-polarised): 1.7 min on 16 vCPUs (Intel Xeon).", "HSE06 DFPT permittivity and Born charges with their ground state (24 atoms, 30 k-points, spin-polarised): 44 min on 32 vCPUs (AMD EPYC).", "PBEsol+U single point (24 atoms, 30 k-points, spin-polarised): 16 s on 4 vCPUs (Intel Xeon).", "PBEsol+U single point (24 atoms, 144 k-points, spin-polarised): 21 s on 16 vCPUs (Intel Xeon).", "PBEsol+U single point with band energies, 3 runs (24 atoms, 144 k-points, spin-polarised): from 31 s (bands at 17 k-points) to 83 s (bands at 152 k-points) on 16 vCPUs (Intel Xeon), summing to 2.5 min.", "PBEsol+U DFPT permittivity and Born charges with their ground state (24 atoms, 144 k-points, further k-points of its own for the field's response, spin-polarised): 4.2 min on 16 vCPUs (Intel Xeon).", "Together these used 55 vCPU-hours."]}}